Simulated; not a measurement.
{"formula": "Zn2Ga5Al5", "space_group": "C2/m", "property": "optical response and colour of a metal", "method": {"name": "r²SCAN", "program": "dft", "known_error": "In our tests on 21 metals, its reflectance near 633 nm missed the measured one by 4 percentage points in the median, but by 19 to 28 in copper, TiN and AuAl₂, and in an earlier test by 38 in VN."}, "notes": ["The spectrum is that of independent particles, without local fields or spin–orbit coupling. The free electrons' damping isn't calculated, but taken as 0.1 eV. The transitions between bands are smeared by 0.1 eV, and their lifetimes, which would smooth peaks and dips, are left out.", "A reflectance is a flat surface's at normal incidence, and the colour is that of its mirror reflection in daylight. They and ε are means over polarisations. The film is free-standing and has that mean ε, and the sunlight is AM1.5G. The sphere is far smaller than the wavelength, and a value for a range is a mean over photon energy.", "The lowest plasmon is taken as the first energy at which ε₁ rises through zero with an ε₂ under 2, or under 5 if that zero is sharp. The strongest peak of energy loss can lie far higher. Over 8 eV ε₁ often grazes zero, so the plasmon can be many eV wide, and another zero could have counted. Its energy hasn't been tested against measurement."], "values": {"unscreened_plasma_energy_of_free_electrons_eV": 8.57, "least_unscreened_plasma_energy_over_polarisations_eV": 7.42, "polarisation_of_plasmon_and_onset": "in the direction in which the crystal conducts best", "lowest_plasmon_eV": 14.2, "interband_onset_eV": null, "reflectance_percent": {"450 nm": 88, "550 nm": 86, "633 nm": 85, "650 nm": 85}, "permittivity_at_633_nm": {"ε1": -42, "ε2": 31}, "interband_ε2": {"0.5 eV": 243, "0.75 eV": 119, "1 eV": 71, "1.25 eV": 46, "1.5 eV": 37, "2 eV": 28, "3 eV": 8.6, "5 eV": 1.8}, "plasmonic_quality_−ε1/ε2_at_633_nm": 1.4, "colour_CIELAB": {"L*": 94, "a*": 0, "b*": -1, "C*": 1}, "sunlight_absorbed_by_an_opaque_piece_percent": 13, "daylight_through_a_10_nm_film_percent": 9, "width_of_hyperbolic_range_eV": 0.0, "absorption_of_a_small_sphere_in_water_um2_per_um3": {"400 to 700 nm": 3.5, "700 to 1350 nm": 1.3}, "mean_interband_ε2_from_800_to_2500_nm": 89}, "structure": {"cell": {"a": 8.059, "b": 2.929, "c": 17.612, "beta": 96.18}, "sites": [["Zn", "4i", 0.2166, 0, 0.7431], ["Ga", "2a", 0, 0, 0], ["Ga", "4i", 0.2498, 0, 0.9071], ["Ga", "4i", 0.2594, 0, 0.4161], ["Al", "2c", 0, 0, 0.5], ["Al", "4i", 0.4787, 0, 0.6647], ["Al", "4i", 0.4914, 0, 0.1764]], "relaxed_in": "r²SCAN", "starting_structure": "a calculated one from the Alexandria database"}, "ground_state": {"method": "r²SCAN", "program": "dft", "energy_above_hull_meV_per_atom": 119, "magnetic_order": "none"}, "notes_on_the_results": {"notes": ["The free electrons' plasma energy is 8.57 eV (9.6 nearly perpendicular to the ab plane, 8.5 along b and 7.4 at 3° from a). The plasmon is given for light polarised in the direction in which the crystal conducts best. With the transitions between bands, the lowest plasmon lies at 14.20 eV, where that polarisation's ε₁ rises through zero and ε₂, with the free electrons' part, is 0.16.", "For light polarised in the direction in which the crystal conducts best, the ε₂ of the transitions between bands is already over 1 at 0.3 eV, the lowest energy that is looked at, so no onset is given. A clear window, in which it stays under 1 just above the plasmon, is looked for only where the plasmon lies under 5 eV.", "At 633 nm, by axis, ε is −56 + 15i nearly perpendicular to the ab plane, −45 + 30i along b and −26 + 47i at 8° from a. Depending on the polarisation, the reflectance runs from 76 to 94%, a contrast of 17 points by the unrounded values.", "The absorption of a small sphere of it in water has no strong, clear peak between 0.5 and 5 eV, but rises to 36 μm² per μm³ by 5 eV. The sphere's plasmon needs ε₁ near −3.5 and a small ε₂."]}, "run_times": {"this_property": ["r²SCAN single point with independent-particle optics (12 atoms, 320 k-points, 160-point k-mesh for the optics, 117 bands, k·p interpolation between the k-points): 65 s on 16 vCPUs (AMD EPYC)."]}}